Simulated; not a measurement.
{"formula": "NaSb", "space_group": "P2_1/c", "property": "relaxed structure and ground state", "method": {"name": "vdW-DF-cx", "program": "VASP 6.6.1", "in_general": "The crystal is relaxed with density functional theory in VASP, a plane-wave PAW code, using vdW-DF-cx, a nonlocal van der Waals functional, with spin. DFT starts from a learned potential's guess (PET-MAD or PET-OMat) where that lies near the starting structure, and from the starting structure too where the guess goes far. A few collinear magnetic orders are tried wherever a moment survives, and the relaxation keeps the starting symmetry unless such an order lowers it. All this is at 0 K, for perfectly ordered crystals, without zero-point energy, spin–orbit coupling or a Hubbard U. VASP gives the energies, forces and stresses, and our own optimiser moves the atoms and the cell, with the stress corrected for the finite cutoff."}, "values": {"volume_Å3_per_atom": 29.66, "density_g_per_cm3": 4.05, "formation_energy_eV_per_atom": -0.33, "band_gap_eV": 0.43, "least_direct_gap_eV": 0.65, "magnetic_order": "none"}, "structure": {"cell": {"a": 6.743, "b": 6.368, "c": 12.409, "beta": 117.04}, "sites": [["Na", "4e", 0.2288, 0.0979, 0.326], ["Na", "4e", 0.2326, 0.663, 0.5411], ["Sb", "4e", 0.2894, 0.1611, 0.6036], ["Sb", "4e", 0.3068, 0.5965, 0.2976]], "relaxed_in": "vdW-DF-cx", "starting_structure": "a measured one from the Crystallography Open Database", "before_relaxation": {"space_group": "P2_1/c", "cell": {"a": 6.8, "b": 6.34, "c": 12.48, "beta": 117.6}, "sites": [["Na", "4e", 0.2108, 0.1108, 0.3251], ["Na", "4e", 0.2179, 0.6725, 0.5409], ["Sb", "4e", 0.2932, 0.1599, 0.6051], ["Sb", "4e", 0.3076, 0.6006, 0.2954]]}}, "measured": ["Measured at an unlisted temperature: a = 6.800 Å, b = 6.340 Å, c = 12.480 Å and β = 117.60° (Wyckoff, Crystal Structures, volume 1, 1963; COD 9008950). The relaxed volume is 0.5% smaller. In the measured cell, the relaxed fractional coordinates put every atom within 0.15 Å of its measured place."], "notes_on_the_results": {"notes": ["Relaxed NaSb: space group P2_1/c, 16 atoms in the primitive cell, 29.66 Å³ per atom, 4.05 g/cm³", "Neighbours: Na1 has 6 Sb at 3.22 to 3.38 Å and 3 Na (1 at 3.58, 1 at 3.84 and 1 at 3.92 Å). Na2 has 6 Sb at 3.25 to 3.36 Å and 4 Na at 3.50 to 3.92 Å. Sb1 has 2 Sb at 2.87 Å (106° apart) and 6 Na at 3.25 to 3.38 Å. Sb2 has 2 Sb at 2.87 Å (109° apart) and 6 Na at 3.22 to 3.36 Å.", "DFT ends in this structure both from the starting structure and from a learned potential's guess.", "Formation energy: −0.330 eV per atom, from bcc Na (space group Im-3m) and rhombohedral Sb (space group R-3m).", "Magnetism: no moments survive from a start with parallel spins.", "Band gap (vdW-DF-cx): 0.43 eV, indirect, from a point near k = (0.48, 0.39, 0.01) to a point near k = (0.28, 0, −0.06). The least direct gap is 0.65 eV, at a point near k = (0.5, 0.4, 0). Here k is in the reciprocal axes of the conventional cell."]}, "run_times": {"this_calculation": ["VASP, vdW-DF-cx single point, 3 runs (16 atoms): from 53 s (12 k-points, spin-polarised, light settings) to 2.3 min (48 k-points) on 32 vCPUs (AMD EPYC), summing to 4.3 min.", "The learned potential PET-OMat, finite-difference Hessian to precondition DFT's relaxation, 2 runs (16 atoms): 10 to 11 s each on 4 vCPUs (AMD EPYC).", "VASP, vdW-DF-cx relaxation, 2 runs (16 atoms): 4.1 min (24 k-points, 4 steps) and 4.5 min (12 k-points, 7 steps) on 32 vCPUs (AMD EPYC).", "VASP, vdW-DF-cx single point with band energies (16 atoms, 48 k-points, bands at 203 k-points): 12 min on 32 vCPUs (AMD EPYC).", "Together these used 13 vCPU-hours."]}}